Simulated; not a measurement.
{"formula": "In2O3", "space_group": "Ia-3", "property": "relaxed structure and ground state", "method": {"name": "vdW-DF3-opt2", "program": "VASP 6.6.1", "in_general": "The crystal is relaxed with density functional theory in VASP, a plane-wave PAW code, using vdW-DF3-opt2, a nonlocal van der Waals functional, with spin. DFT starts from a learned potential's guess (PET-MAD or PET-OMat) where that lies near the starting structure, and from the starting structure too where the guess goes far. A few collinear magnetic orders are tried wherever a moment survives, and the relaxation keeps the starting symmetry unless such an order lowers it. All this is at 0 K, for perfectly ordered crystals, without zero-point energy, spin–orbit coupling or a Hubbard U. VASP gives the energies, forces and stresses, and our own optimiser moves the atoms and the cell, with the stress corrected for the finite cutoff."}, "structure": {"cell": {"a": 10.208}, "sites": [["In", "8a", 0, 0, 0], ["In", "24d", 0.2835, 0, 0.25], ["O", "48e", 0.0955, 0.1401, 0.632]], "relaxed_in": "vdW-DF3-opt2", "starting_structure": "a measured one from the Crystallography Open Database", "before_relaxation": {"space_group": "Ia-3", "cell": {"a": 10.117}, "sites": [["In", "8a", 0, 0, 0], ["In", "24d", 0.2837, 0, 0.25], ["O", "48e", 0.0942, 0.1412, 0.6296]]}}, "values": {"volume_Å3_per_atom": 13.3, "density_g_per_cm3": 6.93, "formation_energy_eV_per_atom": -1.741, "band_gap_eV": 0.99, "least_direct_gap_eV": 0.99, "magnetic_order": "none"}, "measured": ["Measured at an unlisted temperature: a = 10.117 Å (Marezio, Acta Crystallographica, 1966; COD 2310009). The relaxed volume is 2.7% larger. In the measured cell, the relaxed fractional coordinates put every atom within 0.03 Å of its measured place."], "notes_on_the_results": {"notes": ["Relaxed In₂O₃: space group Ia-3, 40 atoms in the primitive cell, 13.30 Å³ per atom, 6.93 g/cm³", "Neighbours: In1 has 6 O at 2.19 Å [InO₆ octahedron, angles 81 to 99°]. In2 has 6 O (2 at 2.15, 2 at 2.22 and 2 at 2.24 Å). O has 4 In at 2.15 to 2.24 Å. The shortest In–In distance is 3.38 Å.", "Formation energy: −1.741 eV per atom, from tetragonal In (space group I4/mmm) and O₂ molecules.", "Magnetism: no moments survive from a start with parallel spins.", "Band gap (vdW-DF3-opt2): 0.99 eV, direct, at Γ."]}, "run_times": {"this_calculation": ["The learned potential PET-MAD, first guess at the structure, which DFT may not use (40 atoms): 16 s on 4 vCPUs (Intel Xeon).", "VASP, vdW-DF3-opt2 single point, 2 runs (40 atoms): 4.1 min (2×2×2 k-mesh, spin-polarised, light settings) and 4.5 min (32 k-points) on 32 vCPUs.", "The learned potential PET-OMat, finite-difference Hessian to precondition DFT's relaxation (40 atoms): 10 s on 4 vCPUs (AMD EPYC).", "VASP, vdW-DF3-opt2 relaxation (40 atoms, 3×3×3 k-mesh, 3 steps): 5.7 min on 32 vCPUs (AMD EPYC).", "VASP, vdW-DF3-opt2 single point with band energies (40 atoms, 32 k-points, bands at 23 k-points): 13 min on 32 vCPUs (AMD EPYC).", "Together these used 15 vCPU-hours."]}}